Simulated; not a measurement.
{"material": "amorphous B₀.₈Ge₀.₂O₁.₆ on Si", "family": "amorphous insulators on silicon, germanium and other cubic channels", "design": {"channel": "Si", "host": "B", "guest": "Ge", "share": 0.2, "nitrogen": 0}, "what": "one periodic stack of amorphous B₀.₈Ge₀.₂O₁.₆ and Si(001), with two interfaces", "formula": "B44Ge11O104Si88", "method": "A stack is periodic, with two abrupt interfaces on Si(001), and has no native oxide, interlayer, hydrogen or fixed charge. The insulator has just enough extra anions to take the electrons of the faces' cut bonds. The insulator was melted and quenched between the faces by the learned potential PET-MAD, with every mass set to 25 u, under restraints that keep the channel whole, its back bonds free of anions, the anions apart and the film unpolarised. Then r²SCAN relaxed it for up to about eight steps at one k-point, with the channel's inner planes held, and lined up the two sides by the potentials at their atoms. The insulator's edges are medians over 6 cells of the glass alone, which PET-MAD quenched and r²SCAN relaxed. They are from PBE0 with 1/ε∞ of exact exchange, in one snapshot of PET-MAD's zero-point and 300 K vibrations. The channel's edges are HSE06's at r²SCAN's lattice, with the valence edge raised as spin–orbit coupling raises r²SCAN's. The code is our DFT code, but for the channel's lattice and spin–orbit shift and the glass's ε∞, which are VASP's.", "check_against_measurements": {"summary": "This method failed its check, against internal photoemission from one group on 12 channels and photoemission from seven groups on silicon. Between channels, a change in the insulator's conduction edge over the channel's valence edge was 0.68 eV off (root mean square), where 0.5 was allowed and predicting no change gives 0.70. A change of insulator was 0.69 eV off for electrons, against 0.64, and 0.87 for holes, against 0.92. Without silica, both were about twice as far off as predicting no change. Against internal photoemission, the conduction edges of insulators other than silica lay 0.5 eV too low on silicon, on average, and 0.5 eV too high on germanium. Barriers for holes were 0.7 eV too high on average, and Al₂O₃'s and HfO₂'s on silicon 0.9 to 2.3 eV too high. Nine of the alloy channels weren't compared, SiGe among them. The channel's gap, which the barrier for electrons subtracts, is unchecked, as are the density, the permittivity and the bonds.", "properties": {}}, "caveats": ["The potential feels no long-range field, and it sets where the ions near the interface end up, and so the interface's dipole. Melting eight pairs again in r²SCAN moved their mean barriers by up to 0.7 eV, and the standard errors leave that out.", "A stack has a gap if r²SCAN gives it over 0.3 eV at its one k-point. The others are averaged in, and the mean is unsound if they are the majority.", "By our own rule, a cell is partly crystallised if its cations' strongest Bragg peak is over half a perfect crystal's. Glassy ones have 0.15 to 0.4 of it, and some lie between.", "The hybrid's gaps of these glasses can miss those of real films by about 2 eV either way. Silica's is 9.9 eV against a measured 8.9 (Afanas'ev and Stesmans, 2000)."], "this_stack": {"electron_barrier_ev": 3.812, "hole_barrier_ev": 4.516, "r2scan_gap_at_one_k_point_ev": 0.717}, "mean_of_all_stacks": {"electron_barrier_ev": null, "hole_barrier_ev": null, "percent_with_a_gap": 40.0}, "partly_crystallised": false, "strongest_bragg_peak_of_the_cations": 0.157, "mean_atom_of_the_channel_faces": {"bonds_to_insulator_anions": 2.062, "bonds_to_insulator_cations": 0.0, "bonds_along_the_face": 0.0, "share_with_under_four_bonds": 0.0}, "largest_force_left_ev_angstrom": 0.189, "quench_ps": 14.1, "structure_from_learned_potential": {"lattice_angstrom": [[10.88, 0.0, 0.0], [0.0, 10.88, 0.0], [0.0, 0.0, 34.584]], "sites_fractional": [["Si", 0.0255, 0.0267, 0.3919], ["Si", 0.2306, 0.2382, 0.3945], ["Si", 0.0165, 0.5121, 0.3915], ["Si", 0.2203, 0.7228, 0.3939], ["Si", 0.5344, 0.0102, 0.396], ["Si", 0.7205, 0.2335, 0.4105], ["Si", 0.5078, 0.5178, 0.3948], ["Si", 0.7149, 0.7218, 0.3916], ["Si", 0.1246, 0.3719, 0.3524], ["Si", 0.3805, 0.123, 0.3593], ["Si", 0.1251, 0.8742, 0.3544], ["Si", 0.3728, 0.626, 0.3542], ["Si", 0.629, 0.3679, 0.3592], ["Si", 0.8743, 0.1248, 0.3535], ["Si", 0.6235, 0.8715, 0.352], ["Si", 0.8694, 0.6211, 0.3549], ["Si", 0.9967, 0.249, 0.3143], ["Si", 0.2551, 0.0005, 0.3166], ["Si", 0.9959, 0.7501, 0.3156], ["Si", 0.2503, 0.4993, 0.3145], ["Si", 0.5013, 0.2486, 0.3175], ["Si", 0.7517, 0.9985, 0.3145], ["Si", 0.4953, 0.7501, 0.314], ["Si", 0.7475, 0.4934, 0.3161], ["Si", 0.125, 0.125, 0.2753], ["Si", 0.375, 0.375, 0.2753], ["Si", 0.125, 0.625, 0.2753], ["Si", 0.375, 0.875, 0.2753], ["Si", 0.625, 0.125, 0.2753], ["Si", 0.875, 0.375, 0.2753], ["Si", 0.625, 0.625, 0.2753], ["Si", 0.875, 0.875, 0.2753], ["Si", 0.0, 0.0, 0.2359], ["Si", 0.25, 0.25, 0.2359], ["Si", 0.0, 0.5, 0.2359], ["Si", 0.25, 0.75, 0.2359], ["Si", 0.5, 0.0, 0.2359], ["Si", 0.75, 0.25, 0.2359], ["Si", 0.5, 0.5, 0.2359], ["Si", 0.75, 0.75, 0.2359], ["Si", 0.125, 0.375, 0.1966], ["Si", 0.375, 0.125, 0.1966], ["Si", 0.125, 0.875, 0.1966], ["Si", 0.375, 0.625, 0.1966], ["Si", 0.625, 0.375, 0.1966], ["Si", 0.875, 0.125, 0.1966], ["Si", 0.625, 0.875, 0.1966], ["Si", 0.875, 0.625, 0.1966], ["Si", 0.0, 0.25, 0.1573], ["Si", 0.25, 0.0, 0.1573], ["Si", 0.0, 0.75, 0.1573], ["Si", 0.25, 0.5, 0.1573], ["Si", 0.5, 0.25, 0.1573], ["Si", 0.75, 0.0, 0.1573], ["Si", 0.5, 0.75, 0.1573], ["Si", 0.75, 0.5, 0.1573], ["Si", 0.125, 0.125, 0.118], ["Si", 0.375, 0.375, 0.118], ["Si", 0.125, 0.625, 0.118], ["Si", 0.375, 0.875, 0.118], ["Si", 0.625, 0.125, 0.118], ["Si", 0.875, 0.375, 0.118], ["Si", 0.625, 0.625, 0.118], ["Si", 0.875, 0.875, 0.118], ["Si", 0.0051, 0.9935, 0.0795], ["Si", 0.249, 0.2508, 0.0825], ["Si", 0.9994, 0.5011, 0.0803], ["Si", 0.2541, 0.7483, 0.0772], ["Si", 0.5049, 0.9942, 0.077], ["Si", 0.7511, 0.2462, 0.0786], ["Si", 0.5025, 0.4972, 0.078], ["Si", 0.7463, 0.7556, 0.0773], ["Si", 0.1264, 0.3745, 0.0444], ["Si", 0.3684, 0.1238, 0.0451], ["Si", 0.1306, 0.8745, 0.0378], ["Si", 0.3794, 0.6229, 0.0375], ["Si", 0.6281, 0.3671, 0.0385], ["Si", 0.8766, 0.116, 0.042], ["Si", 0.6306, 0.8811, 0.0319], ["Si", 0.874, 0.6219, 0.0419], ["Si", 0.015, 0.2338, 0.0085], ["Si", 0.2254, 0.0372, 0.0023], ["Si", 0.9831, 0.76, 0.0038], ["Si", 0.2698, 0.4663, 0.0044], ["Si", 0.474, 0.257, 0.0052], ["Si", 0.7959, 0.9845, 0.9934], ["Si", 0.5304, 0.7197, 0.9977], ["Si", 0.7381, 0.5123, 0.0019], ["B", 0.9194, 0.4595, 0.4674], ["O", 0.227, 0.5137, 0.8955], ["B", 0.3494, 0.9818, 0.589], ["O", 0.4832, 0.9691, 0.9165], ["O", 0.3344, 0.2027, 0.9053], ["B", 0.0606, 0.7369, 0.9278], ["O", 0.2661, 0.9931, 0.5573], ["O", 0.829, 0.4042, 0.761], ["O", 0.688, 0.3094, 0.4507], ["B", 0.5555, 0.9387, 0.7579], ["Ge", 0.1707, 0.7806, 0.48], ["B", 0.1721, 0.7026, 0.8177], ["B", 0.4151, 0.6953, 0.9293], ["O", 0.1981, 0.4839, 0.9629], ["B", 0.9442, 0.4651, 0.8832], ["O", 0.1822, 0.7505, 0.9203], ["O", 0.4904, 0.6146, 0.7245], ["O", 0.7149, 0.106, 0.6846], ["O", 0.7842, 0.1421, 0.5055], ["O", 0.5308, 0.3363, 0.6763], ["B", 0.8746, 0.3006, 0.7788], ["O", 0.7705, 0.6778, 0.9117], ["O", 0.7692, 0.7911, 0.4293], ["O", 0.376, 0.3649, 0.9945], ["O", 0.5634, 0.363, 0.5044], ["O", 0.9191, 0.3604, 0.4917], ["B", 0.3254, 0.1901, 0.6032], ["O", 0.5053, 0.9316, 0.435], ["O", 0.1036, 0.4385, 0.7776], ["B", 0.4899, 0.719, 0.7004], ["B", 0.9239, 0.6787, 0.485], ["Ge", 0.897, 0.2114, 0.4753], ["O", 0.0496, 0.6788, 0.4846], ["Ge", 0.0995, 0.971, 0.7082], ["O", 0.4519, 0.9264, 0.5001], ["O", 0.9654, 0.4484, 0.4308], ["B", 0.4445, 0.3951, 0.5163], ["O", 0.2997, 0.4917, 0.753], ["O", 0.7438, 0.5045, 0.7055], ["Ge", 0.3626, 0.2869, 0.8625], ["B", 0.6772, 0.0892, 0.7211], ["O", 0.3462, 0.4493, 0.6867], ["B", 0.8977, 0.3916, 0.9512], ["O", 0.2558, 0.7725, 0.4372], ["O", 0.796, 0.8683, 0.8825], ["O", 0.8815, 0.8624, 0.9914], ["O", 0.4222, 0.4762, 0.4299], ["O", 0.1164, 0.1362, 0.992], ["B", 0.248, 0.1975, 0.7165], ["O", 0.4756, 0.2728, 0.4479], ["B", 0.0924, 0.3225, 0.7625], ["B", 0.4107, 0.3417, 0.6885], ["B", 0.6913, 0.1977, 0.8875], ["O", 0.6273, 0.5288, 0.8936], ["B", 0.7944, 0.0758, 0.5371], ["O", 0.7964, 0.2345, 0.8025], ["O", 0.3598, 0.2357, 0.7024], ["O", 0.1712, 0.0144, 0.8723], ["O", 0.3881, 0.7869, 0.6928], ["Ge", 0.7969, 0.2269, 0.6631], ["O", 0.8063, 0.1494, 0.8906], ["O", 0.3756, 0.024, 0.8462], ["O", 0.6346, 0.6139, 0.991], ["O", 0.1248, 0.9324, 0.4885], ["O", 0.4185, 0.8751, 0.5833], ["O", 0.2199, 0.5919, 0.8085], ["B", 0.9881, 0.0649, 0.6422], ["B", 0.6955, 0.1789, 0.7872], ["B", 0.2654, 0.5257, 0.9322], ["O", 0.7235, 0.781, 0.8249], ["B", 0.5606, 0.0026, 0.8879], ["Ge", 0.6559, 0.6249, 0.7227], ["O", 0.2975, 0.0127, 0.9623], ["O", 0.5073, 0.1776, 0.9666], ["O", 0.9737, 0.763, 0.901], ["O", 0.4172, 0.2743, 0.6049], ["O", 0.2663, 0.3131, 0.4325], ["B", 0.7045, 0.8587, 0.8551], ["O", 0.4516, 0.011, 0.7643], ["O", 0.9339, 0.3012, 0.9758], ["O", 0.0257, 0.1193, 0.483], ["O", 0.3742, 0.5823, 0.9418], ["B", 0.5375, 0.9045, 0.4722], ["O", 0.9807, 0.0301, 0.9052], ["O", 0.9134, 0.1655, 0.6348], ["B", 0.574, 0.3138, 0.4682], ["O", 0.96, 0.4038, 0.9177], ["O", 0.212, 0.9932, 0.804], ["O", 0.7157, 0.6716, 0.7676], ["O", 0.4704, 0.3977, 0.8756], ["O", 0.8517, 0.7804, 0.4914], ["Ge", 0.0682, 0.9228, 0.7964], ["B", 0.8636, 0.0676, 0.9144], ["B", 0.2547, 0.7474, 0.8872], ["O", 0.6784, 0.1836, 0.7479], ["O", 0.8359, 0.5142, 0.872], ["O", 0.0912, 0.7628, 0.7942], ["O", 0.2155, 0.3446, 0.853], ["O", 0.6424, 0.1062, 0.4085], ["O", 0.0132, 0.9655, 0.752], ["B", 0.2507, 0.0081, 0.841], ["B", 0.7542, 0.8101, 0.468], ["O", 0.6129, 0.6216, 0.4073], ["B", 0.303, 0.5256, 0.7146], ["B", 0.5896, 0.3657, 0.6423], ["O", 0.1287, 0.13, 0.4038], ["Ge", 0.3565, 0.8701, 0.5357], ["O", 0.8687, 0.5673, 0.4804], ["B", 0.6679, 0.7637, 0.7895], ["O", 0.0721, 0.0267, 0.6165], ["B", 0.0433, 0.0064, 0.8709], ["O", 0.862, 0.1983, 0.4255], ["O", 0.7974, 0.0142, 0.5665], ["O", 0.2053, 0.7597, 0.8517], ["B", 0.5911, 0.4111, 0.8845], ["B", 0.047, 0.0056, 0.4679], ["O", 0.3648, 0.0715, 0.6146], ["B", 0.4595, 0.3829, 0.5897], ["O", 0.6184, 0.1196, 0.8124], ["O", 0.2714, 0.748, 0.5181], ["O", 0.9786, 0.0092, 0.6781], ["O", 0.2394, 0.6302, 0.7044], ["O", 0.6448, 0.973, 0.7332], ["O", 0.486, 0.7597, 0.9546], ["O", 0.6505, 0.8604, 0.4836], ["O", 0.5679, 0.8332, 0.7791], ["O", 0.8625, 0.3213, 0.6992], ["O", 0.1796, 0.2723, 0.7398], ["B", 0.3755, 0.3628, 0.4507], ["O", 0.6109, 0.7458, 0.6903], ["O", 0.5402, 0.4411, 0.614], ["B", 0.8485, 0.7669, 0.8985], ["O", 0.9839, 0.9725, 0.8375], ["O", 0.2163, 0.0802, 0.7078], ["O", 0.5876, 0.127, 0.8879], ["O", 0.0307, 0.6963, 0.9642], ["O", 0.0438, 0.4738, 0.86], ["O", 0.8012, 0.4656, 0.9614], ["O", 0.9907, 0.2577, 0.7744], ["O", 0.2108, 0.217, 0.5926], ["O", 0.3979, 0.2402, 0.8152], ["O", 0.9927, 0.9642, 0.4341], ["B", 0.7452, 0.5698, 0.893], ["B", 0.2069, 0.5095, 0.7782], ["B", 0.1615, 0.4427, 0.8698], ["O", 0.5998, 0.9225, 0.8605], ["Ge", 0.0953, 0.1133, 0.5711], ["Ge", 0.4587, 0.0931, 0.807], ["O", 0.3779, 0.7408, 0.8942], ["O", 0.3516, 0.3973, 0.4905], ["O", 0.8057, 0.0413, 0.9499], ["O", 0.7036, 0.319, 0.6346], ["B", 0.811, 0.4099, 0.7218], ["O", 0.1173, 0.6171, 0.4029], ["B", 0.267, 0.7505, 0.6989], ["O", 0.1714, 0.8314, 0.6999], ["O", 0.6792, 0.3217, 0.8872], ["O", 0.4277, 0.4261, 0.5544], ["Ge", 0.4059, 0.096, 0.9353]]}, "structure_after_r2scan": {"lattice_angstrom": [[10.88, 0.0, 0.0], [0.0, 10.88, 0.0], [0.0, 0.0, 34.584]], "sites_fractional": [["Si", 0.0297, 0.0228, 0.3918], ["Si", 0.2289, 0.2388, 0.3921], ["Si", 0.0174, 0.5171, 0.3911], ["Si", 0.222, 0.7264, 0.3941], ["Si", 0.5338, 0.016, 0.3936], ["Si", 0.7082, 0.2478, 0.409], ["Si", 0.507, 0.5197, 0.3923], ["Si", 0.7143, 0.7222, 0.3915], ["Si", 0.1227, 0.3747, 0.3523], ["Si", 0.3794, 0.125, 0.3584], ["Si", 0.1267, 0.8736, 0.353], ["Si", 0.3711, 0.6296, 0.3532], ["Si", 0.6285, 0.3715, 0.3566], ["Si", 0.8875, 0.1093, 0.3495], ["Si", 0.6215, 0.8706, 0.3521], ["Si", 0.8699, 0.6244, 0.3552], ["Si", 0.9979, 0.252, 0.3137], ["Si", 0.2557, 0.0022, 0.3159], ["Si", 0.9958, 0.7497, 0.3152], ["Si", 0.2496, 0.5, 0.3142], ["Si", 0.5006, 0.2486, 0.3165], ["Si", 0.7471, 0.9959, 0.3141], ["Si", 0.4955, 0.7503, 0.3133], ["Si", 0.7503, 0.4968, 0.3155], ["Si", 0.125, 0.125, 0.2753], ["Si", 0.375, 0.375, 0.2753], ["Si", 0.125, 0.625, 0.2753], ["Si", 0.375, 0.875, 0.2753], ["Si", 0.625, 0.125, 0.2753], ["Si", 0.875, 0.375, 0.2753], ["Si", 0.625, 0.625, 0.2753], ["Si", 0.875, 0.875, 0.2753], ["Si", 0.0, 0.0, 0.2359], ["Si", 0.25, 0.25, 0.2359], ["Si", 0.0, 0.5, 0.2359], ["Si", 0.25, 0.75, 0.2359], ["Si", 0.5, 0.0, 0.2359], ["Si", 0.75, 0.25, 0.2359], ["Si", 0.5, 0.5, 0.2359], ["Si", 0.75, 0.75, 0.2359], ["Si", 0.125, 0.375, 0.1966], ["Si", 0.375, 0.125, 0.1966], ["Si", 0.125, 0.875, 0.1966], ["Si", 0.375, 0.625, 0.1966], ["Si", 0.625, 0.375, 0.1966], ["Si", 0.875, 0.125, 0.1966], ["Si", 0.625, 0.875, 0.1966], ["Si", 0.875, 0.625, 0.1966], ["Si", 0.0, 0.25, 0.1573], ["Si", 0.25, 0.0, 0.1573], ["Si", 0.0, 0.75, 0.1573], ["Si", 0.25, 0.5, 0.1573], ["Si", 0.5, 0.25, 0.1573], ["Si", 0.75, 0.0, 0.1573], ["Si", 0.5, 0.75, 0.1573], ["Si", 0.75, 0.5, 0.1573], ["Si", 0.125, 0.125, 0.118], ["Si", 0.375, 0.375, 0.118], ["Si", 0.125, 0.625, 0.118], ["Si", 0.375, 0.875, 0.118], ["Si", 0.625, 0.125, 0.118], ["Si", 0.875, 0.375, 0.118], ["Si", 0.625, 0.625, 0.118], ["Si", 0.875, 0.875, 0.118], ["Si", 0.004, 0.9954, 0.0791], ["Si", 0.2469, 0.2528, 0.082], ["Si", 0.9988, 0.502, 0.0797], ["Si", 0.2529, 0.7498, 0.077], ["Si", 0.5031, 0.9965, 0.0773], ["Si", 0.7506, 0.2478, 0.0786], ["Si", 0.5013, 0.4989, 0.0781], ["Si", 0.7469, 0.7562, 0.0776], ["Si", 0.125, 0.3764, 0.0428], ["Si", 0.3687, 0.1275, 0.0445], ["Si", 0.1301, 0.877, 0.0369], ["Si", 0.3791, 0.6253, 0.0371], ["Si", 0.6283, 0.3711, 0.0385], ["Si", 0.8771, 0.1204, 0.0413], ["Si", 0.6304, 0.8829, 0.0328], ["Si", 0.8745, 0.6256, 0.041], ["Si", 0.0157, 0.2352, 0.0064], ["Si", 0.226, 0.0406, 0.002], ["Si", 0.9805, 0.7659, 0.0025], ["Si", 0.2714, 0.4692, 0.0037], ["Si", 0.4744, 0.2632, 0.0052], ["Si", 0.7916, 0.9872, 0.9948], ["Si", 0.5315, 0.7235, 0.9981], ["Si", 0.7364, 0.5174, 0.0018], ["B", 0.9173, 0.4708, 0.4673], ["O", 0.2172, 0.5475, 0.8962], ["B", 0.3824, 0.0022, 0.588], ["O", 0.4896, 0.9861, 0.9151], ["O", 0.3281, 0.2133, 0.9087], ["B", 0.0562, 0.7565, 0.9273], ["O", 0.2908, 0.0193, 0.559], ["O", 0.7759, 0.4668, 0.7573], ["O", 0.6763, 0.3145, 0.4503], ["B", 0.5237, 0.9856, 0.7549], ["Ge", 0.174, 0.8002, 0.48], ["B", 0.1633, 0.7377, 0.8196], ["B", 0.4125, 0.7167, 0.9303], ["O", 0.1996, 0.4931, 0.9624], ["B", 0.9349, 0.4827, 0.8833], ["O", 0.1772, 0.779, 0.9208], ["O", 0.454, 0.682, 0.7245], ["O", 0.6752, 0.1561, 0.6797], ["O", 0.7763, 0.1413, 0.4985], ["O", 0.4884, 0.3755, 0.6744], ["B", 0.8222, 0.3645, 0.7759], ["O", 0.7714, 0.6938, 0.9134], ["O", 0.7654, 0.7899, 0.4298], ["O", 0.3768, 0.3689, 0.9917], ["O", 0.5501, 0.3806, 0.5018], ["O", 0.9058, 0.3683, 0.4898], ["B", 0.3732, 0.2096, 0.6008], ["O", 0.5098, 0.9416, 0.4334], ["O", 0.0755, 0.4804, 0.7794], ["B", 0.4452, 0.7715, 0.6952], ["B", 0.9277, 0.6936, 0.485], ["Ge", 0.8883, 0.2221, 0.4708], ["O", 0.0528, 0.6982, 0.4834], ["Ge", 0.0681, 0.0212, 0.7108], ["O", 0.4491, 0.9388, 0.4973], ["O", 0.9638, 0.4577, 0.4307], ["B", 0.4312, 0.417, 0.5123], ["O", 0.2664, 0.531, 0.7509], ["O", 0.6949, 0.5568, 0.6991], ["Ge", 0.351, 0.3075, 0.8682], ["B", 0.6403, 0.1334, 0.7164], ["O", 0.315, 0.5046, 0.6848], ["B", 0.8963, 0.3937, 0.95], ["O", 0.2564, 0.7829, 0.4366], ["O", 0.7891, 0.8761, 0.8785], ["O", 0.8815, 0.8693, 0.9885], ["O", 0.4202, 0.4734, 0.426], ["O", 0.1178, 0.1381, 0.9897], ["B", 0.2066, 0.2467, 0.7172], ["O", 0.4653, 0.272, 0.4481], ["B", 0.0463, 0.3743, 0.7601], ["B", 0.37, 0.3917, 0.6878], ["B", 0.6764, 0.2213, 0.8907], ["O", 0.6176, 0.5531, 0.8955], ["B", 0.7997, 0.0901, 0.5323], ["O", 0.7455, 0.2991, 0.8003], ["O", 0.3158, 0.2903, 0.7031], ["O", 0.1565, 0.0379, 0.8748], ["O", 0.3406, 0.8343, 0.6869], ["Ge", 0.7587, 0.2806, 0.6616], ["O", 0.7898, 0.1703, 0.8951], ["O", 0.3612, 0.0423, 0.8474], ["O", 0.6327, 0.6164, 0.9883], ["O", 0.1323, 0.9543, 0.4865], ["O", 0.44, 0.8892, 0.5814], ["O", 0.2052, 0.625, 0.8095], ["B", 0.9655, 0.136, 0.6473], ["B", 0.6623, 0.2211, 0.7842], ["B", 0.2617, 0.5475, 0.9327], ["O", 0.7196, 0.8213, 0.8166], ["B", 0.5582, 0.0254, 0.8853], ["Ge", 0.6173, 0.6855, 0.7155], ["O", 0.3014, 0.014, 0.9622], ["O", 0.5118, 0.1848, 0.9665], ["O", 0.9699, 0.7864, 0.9006], ["O", 0.461, 0.2844, 0.5854], ["O", 0.2592, 0.3165, 0.4299], ["B", 0.7013, 0.8826, 0.8504], ["O", 0.4192, 0.0537, 0.7633], ["O", 0.9367, 0.2983, 0.972], ["O", 0.0195, 0.1351, 0.4804], ["O", 0.37, 0.6038, 0.942], ["B", 0.5387, 0.9165, 0.4711], ["O", 0.9652, 0.0507, 0.908], ["O", 0.8817, 0.2234, 0.6351], ["B", 0.562, 0.3199, 0.4677], ["O", 0.953, 0.4119, 0.9157], ["O", 0.1933, 0.0304, 0.806], ["O", 0.7001, 0.742, 0.7547], ["O", 0.4573, 0.4208, 0.8804], ["O", 0.8527, 0.7935, 0.4911], ["Ge", 0.0511, 0.9571, 0.7989], ["B", 0.8483, 0.0864, 0.9179], ["B", 0.252, 0.7768, 0.8884], ["O", 0.6529, 0.2227, 0.7445], ["O", 0.8241, 0.5289, 0.8728], ["O", 0.081, 0.7986, 0.7965], ["O", 0.2022, 0.3644, 0.86], ["O", 0.6429, 0.1153, 0.4029], ["O", 0.9896, 0.0024, 0.7553], ["B", 0.2346, 0.0338, 0.8433], ["B", 0.7534, 0.8188, 0.4681], ["O", 0.6131, 0.6198, 0.4058], ["B", 0.2646, 0.5734, 0.7137], ["B", 0.5473, 0.4097, 0.6411], ["O", 0.1295, 0.1291, 0.4022], ["Ge", 0.3623, 0.8891, 0.5362], ["O", 0.8753, 0.5804, 0.4811], ["B", 0.6549, 0.8184, 0.7825], ["O", 0.0671, 0.11, 0.6267], ["B", 0.0284, 0.0317, 0.8738], ["O", 0.8535, 0.2165, 0.4205], ["O", 0.8224, 0.0422, 0.5633], ["O", 0.206, 0.794, 0.8524], ["B", 0.5781, 0.4347, 0.8892], ["B", 0.0463, 0.0206, 0.4672], ["O", 0.413, 0.0926, 0.6121], ["B", 0.4538, 0.4114, 0.5817], ["O", 0.5974, 0.1442, 0.8078], ["O", 0.2708, 0.7699, 0.5191], ["O", 0.9483, 0.0801, 0.683], ["O", 0.1986, 0.6784, 0.7057], ["O", 0.6003, 0.0178, 0.7258], ["O", 0.4873, 0.7756, 0.9558], ["O", 0.6513, 0.8735, 0.4832], ["O", 0.5497, 0.8863, 0.7777], ["O", 0.8201, 0.3783, 0.697], ["O", 0.1202, 0.3219, 0.7333], ["B", 0.3667, 0.365, 0.4484], ["O", 0.5614, 0.7898, 0.6794], ["O", 0.4876, 0.4783, 0.6132], ["B", 0.8446, 0.7831, 0.8978], ["O", 0.9674, 0.0044, 0.84], ["O", 0.1912, 0.1226, 0.7143], ["O", 0.5744, 0.1524, 0.8836], ["O", 0.0267, 0.7041, 0.9622], ["O", 0.0355, 0.5037, 0.8613], ["O", 0.8023, 0.4681, 0.9621], ["O", 0.9373, 0.3211, 0.7704], ["O", 0.2551, 0.2454, 0.6038], ["O", 0.3811, 0.2666, 0.8199], ["O", 0.9893, 0.9714, 0.4344], ["B", 0.7379, 0.5881, 0.8949], ["B", 0.1812, 0.5475, 0.779], ["B", 0.1513, 0.4697, 0.8728], ["O", 0.5999, 0.9507, 0.8571], ["Ge", 0.1172, 0.1813, 0.5814], ["Ge", 0.4367, 0.1205, 0.8086], ["O", 0.3743, 0.7662, 0.8959], ["O", 0.3385, 0.409, 0.4867], ["O", 0.7885, 0.0495, 0.9516], ["O", 0.6642, 0.3719, 0.633], ["B", 0.7633, 0.4681, 0.7179], ["O", 0.1202, 0.6203, 0.4024], ["B", 0.2224, 0.7981, 0.6969], ["O", 0.1265, 0.879, 0.697], ["O", 0.6647, 0.3448, 0.894], ["O", 0.4158, 0.4649, 0.5485], ["Ge", 0.4063, 0.1049, 0.9366]]}, "definitions": "The barrier for holes is the channel's valence edge less the insulator's, and that for electrons is the insulator's conduction edge less the channel's. By our own rule, the glass's valence edge passes over one filled level for every 20 anions, which in oxides usually puts it 0.2 to 0.7 eV under the highest, and with nitrogen can put it further. Its conduction edge passes over up to as many empty levels that are spread over fewer than ten atoms.", "notes_on_the_results": {"why_null": "Most of this design's stacks have no gap, so charge can cross their interfaces and pin the line-up. The mean barriers are left null, as are those of each stack with no gap."}, "run_times": ["r²SCAN and HSE06 on the channel's crystal in our DFT code (8 atoms): 26 s on 16 vCPUs (Intel Xeon).", "melt, quench and vibrations of the glass with PET-MAD, 6 runs (130 atoms): 2,185 to 4,788 s each on 4 vCPUs (AMD EPYC, Intel Xeon).", "r²SCAN relaxation of the glass in our DFT code, 6 runs (130 atoms): 280 to 979 s each on 16 vCPUs (AMD EPYC, Intel Xeon).", "levels of the glass in our DFT code, once with HSE06 and twice with dielectric-dependent PBE0, 6 runs (130 atoms): 328 to 1,250 s each on 16 vCPUs (AMD EPYC, Intel Xeon).", "melt and quench of the insulator on the channel with PET-MAD, 10 runs (247 atoms): 1,044 to 1,626 s each on 16 vCPUs (AMD EPYC).", "r²SCAN relaxation of the stack in our DFT code, 10 runs (247 atoms): 166 to 711 s each on 16 vCPUs (AMD EPYC, Intel Xeon)."]}